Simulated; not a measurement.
{"formula": "Ca4MgAl2", "space_group": "R-3m", "property": "optical response and colour of a metal", "method": {"name": "r²SCAN", "program": "dft", "known_error": "In our tests on 21 metals, its reflectance near 633 nm missed the measured one by 4 percentage points in the median, but by 19 to 28 in copper, TiN and AuAl₂, and in an earlier test by 38 in VN."}, "notes": ["The spectrum is that of independent particles, without local fields or spin–orbit coupling. The free electrons' damping isn't calculated, but taken as 0.1 eV. The transitions between bands are smeared by 0.1 eV, and their lifetimes, which would smooth peaks and dips, are left out.", "A reflectance is a flat surface's at normal incidence, and the colour is that of its mirror reflection in daylight. They and ε are means over polarisations. The film is free-standing and has that mean ε, and the sunlight is AM1.5G. The sphere is far smaller than the wavelength, and a value for a range is a mean over photon energy. The dip is the lowest clear local minimum from 390 to 750 nm, and its place is only rough.", "The lowest plasmon is taken as the first energy at which ε₁ rises through zero with an ε₂ under 2, or under 5 if that zero is sharp. The strongest peak of energy loss can lie far higher. Over 8 eV ε₁ often grazes zero, so the plasmon can be many eV wide, and another zero could have counted. Its energy hasn't been tested against measurement."], "values": {"unscreened_plasma_energy_of_free_electrons_eV": 2.06, "polarisation_of_plasmon_and_onset": "none, as they are those of the mean ε", "lowest_plasmon_eV": 10.71, "interband_onset_eV": null, "reflectance_percent": {"450 nm": 56, "550 nm": 46, "633 nm": 42, "650 nm": 43}, "permittivity_at_633_nm": {"ε1": 0.62, "ε2": 11}, "dip_in_reflectance": {"wavelength_nm": 630, "reflectance_percent": 42}, "interband_ε2": {"0.5 eV": 46, "0.75 eV": 38, "1 eV": 31, "1.25 eV": 17, "1.5 eV": 20, "2 eV": 11, "3 eV": 8.5, "5 eV": 2.6}, "colour_CIELAB": {"L*": 74, "a*": -2, "b*": -9, "C*": 9}, "sunlight_absorbed_by_an_opaque_piece_percent": 45, "daylight_through_a_10_nm_film_percent": 33, "width_of_hyperbolic_range_eV": 0.0, "absorption_of_a_small_sphere_in_water_um2_per_um3": {"400 to 700 nm": 23, "700 to 1350 nm": 7.8}, "mean_interband_ε2_from_800_to_2500_nm": 29}, "structure": {"cell": {"a": 5.33, "c": 25.974}, "sites": [["Ca", "6c", 0, 0, 0.1289], ["Ca", "6c", 0, 0, 0.3812], ["Mg", "3a", 0, 0, 0], ["Al", "6c", 0, 0, 0.2564]], "relaxed_in": "r²SCAN", "starting_structure": "a calculated one from the Alexandria database"}, "ground_state": {"method": "r²SCAN", "program": "dft", "energy_above_hull_meV_per_atom": 66, "magnetic_order": "none"}, "notes_on_the_results": {"notes": ["The free electrons' plasma energy is 2.06 eV (2.1 across c and 2.0 along c). The mean ε₁ first rises through zero at 0.61 eV, but with an ε₂ of 42 that is too damped to count as a plasmon. The lowest zero that is sharp, or has little loss, is the plasmon at 10.71 eV.", "Up to 8 eV, the mean ε₂ of the transitions between bands has a local peak of 16 at 2.4 eV. It is already over 1 at 0.3 eV, the lowest energy that is looked at, so no onset is given. A clear window, in which it stays under 1 just above the plasmon, is looked for only where the plasmon lies under 5 eV.", "At 633 nm, depending on the polarisation, it reflects 44% across c and 39% along c, a contrast of 5 points.", "Between 0.5 and 5 eV, a small sphere of it in water absorbs with its most prominent peak at 4.76 eV, where its cross-section for each volume is 157 μm² per μm³ and ε is −2.4 + 2.7i. The sphere's plasmon needs ε₁ near −3.5 and a small ε₂.", "From 0.60 eV to 0.84 eV, ε₁ is negative for one polarisation and positive for another, and that is the widest of several such stretches. But to count as hyperbolic it has to be larger in size than ε₂ in both, and no such range is 0.05 eV wide. Within that stretch it comes nearest at 0.64 eV, where ε is 2.0 + 40i across c and −1.9 + 43i along c."]}, "run_times": {"this_property": ["r²SCAN single point with independent-particle optics (7 atoms, 256 k-points, 107 bands, k·p interpolation between the k-points): 45 s on 4 vCPUs (AMD EPYC)."]}}